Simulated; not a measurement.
{"formula": "Ti3CoBe8", "space_group": "R3m", "property": "plasma frequency and Fermi velocity", "method": {"name": "r²SCAN", "program": "The DFT code and BoltzTraP2 26.3.1", "known_error": "In our tests on 28 metals, its plasma frequencies missed the measured ones by 13% in the median and were mostly too high, most of all in the magnets Fe and FeSn, at 1.7 and 2.6 times the measured."}, "notes": ["BoltzTraP2 interpolated the bands from 3818 irreducible k-points. The sums over the Fermi surface are at 300 K, without spin–orbit coupling. The plasma frequency is Drude's, unscreened. All electrons are taken to have one mean free path λ, which isn't calculated. Correlations that make electrons heavier are left out.", "These are the figures of the magnetic order that is given, and can change much with that order.", "The remaining notes are on the crystal's structure and ground state.", "r²SCAN can give a metal moments that are too large, or that the real one lacks, and can choose the wrong order."], "caution": "Some of these results are doubtful; see the notes after them.", "values": {"plasma_frequency_eV": 0.58, "rms_fermi_velocity_1e5_m_per_s": 1.94, "resistivity_times_mean_free_path_1e-16_ohm_m2": 316, "lowest_plasma_frequency_eV": 0.46, "highest_plasma_frequency_eV": 0.75, "resistivity_times_mean_free_path_along_best_axis_1e-16_ohm_m2": 204, "resistivity_times_mean_free_path_along_worst_axis_1e-16_ohm_m2": 435, "spin_polarisation_of_current_percent": -60}, "structure": {"cell": {"a": 4.414, "c": 21.817}, "sites": [["Ti", "3a", 0, 0, 0], ["Ti", "3a", 0, 0, 0.1271], ["Ti", "3a", 0, 0, 0.5052], ["Co", "3a", 0, 0, 0.6271], ["Be", "3a", 0, 0, 0.3139], ["Be", "3a", 0, 0, 0.8157], ["Be", "9b", 0.1662, 0.8338, 0.8999], ["Be", "9b", 0.1672, 0.8328, 0.3958]], "relaxed_in": "r²SCAN", "starting_structure": "a calculated one from the Open Quantum Materials Database"}, "ground_state": {"method": "r²SCAN", "program": "dft", "energy_above_hull_meV_per_atom": 0, "magnetic_order": "ferromagnetic"}, "notes_on_the_results": {"notes": ["The plasma frequency is 0.46 eV in the ab plane and 0.75 along c, with a root mean square of 0.58.", "The resistivity times λ is 435 × 10⁻¹⁶ Ω m² in the ab plane and 204 along c, with a harmonic mean of 316.", "The mean plasma frequency is 0.26 eV for the majority spin and 0.52 eV for the minority spin, which add in squares. In these sums the two spins have 0.01 and 0.03 states per eV and atom, with root-mean-square velocities of 1.82 and 1.98 × 10⁵ m/s. With one relaxation time, the current's spin polarisation is 60%, in favour of the minority spin.", "In this method it has few carriers, whose number rests on a slight overlap of the bands, so these figures are only rough."]}, "run_times": {"this_property": ["r²SCAN single point with band energies, 13 runs (12 atoms, 864 k-points, spin-polarised): from 25 s (bands at 88 k-points) to 88 s (bands at 955 k-points) on 16 vCPUs (Intel Xeon), summing to 11 min.", "BoltzTraP2, band interpolation and Boltzmann transport, 4 runs (12 atoms, 9 bands): from 6 s (88 irreducible k-points) to 17 s (1,248 irreducible k-points) on 4 vCPUs (AMD EPYC), summing to 35 s.", "BoltzTraP2, band interpolation and Boltzmann transport (12 atoms, 9 bands, 3,818 irreducible k-points): 65 s on 32 vCPUs (AMD EPYC).", "Together these used 3.5 vCPU-hours."]}}